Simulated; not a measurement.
{"formula": "NiC6N2H4Br2", "space_group": "Pmc2_1", "property": "surface energy and band edges", "of": {"face": "(1 0 0)", "termination": "half a plane of Br, with NiC6N2H4 at 1.84 Å beneath it as cut"}, "method": {"name": "r²SCAN+rVV10 on a slab, with HSE06 for the band edges that are marked so", "program": "dft", "known_error": "Magnets with a gap are untested, and on ten faces of other crystals ionisation energies were on average 0.8 eV too low in r²SCAN and 0.4 eV off in HSE06, and up to 1.7 and 1.1 too low."}, "notes": ["The slab was started in the crystal's magnetic order, and no other was tried at the face.", "The band edges are the crystal's own, and leave out the face's states in the gap.", "Layers, chains or molecules can stay where the learned potential left them, with forces under the limit, so the outer atoms' moves are unsure.", "The moments are sizes, for each element's outermost atoms, however deep those lie. Each is within a sphere whose radius is about 0.4 of its atom's shortest bond, so a change in that bond at the face changes the value by that alone.", "The cut leaves half of one plane on each side, and a face that ends in a whole plane can have very different values.", "The cut breaks 3.5 Ni–Br (2.56 to 2.57 Å) bonds per nm², for the two new faces together.", "The slab's atoms weren't shaken in DFT, so any distortion that orders the orbitals at the face may have been missed. In our tests with a U on six faces whose ions have a choice of orbitals, shaking lowered two surface energies, by 12 and 23%.", "The slab is bare and stoichiometric. A learned potential (PET-OMat) chose its cut and starting positions, from which r²SCAN+rVV10 relaxed it, with its middle held. A reconstruction may have been missed.", "The remaining notes are on the crystal's structure and ground state.", "Without a U, the gap in r²SCAN+rVV10 of a compound with moments on an open d shell can be several times too narrow.", "r²SCAN+rVV10 can choose the wrong magnetic order, or give one to a crystal that really has none."], "caution": "The crystal's structure or ground state is in some doubt; see the notes after the results.", "values": {"surface_energy_J_per_m2": 0.39, "ionisation_energy_eV": 6.44, "electron_affinity_eV": 4.63, "ionisation_energy_hse06_eV": 7.1, "electron_affinity_hse06_eV": 4.34, "gap_at_face_eV": 1.47, "filled_surface_states_above_valence_top_eV": 0.34, "tensile_surface_stress_averaged_over_directions_N_per_m": 0.4, "outer_atoms_move_out_from_slab_middle_A": {"Br": 0.02}, "moment_within_spheres_of_topmost_atoms_μB": {"Ni": 0.04}, "their_moment_within_spheres_in_the_crystal_μB": {"Ni": 1.52}}, "structure": {"cell": {"a": 3.682, "b": 7.131, "c": 15.83}, "sites": [["Ni", "2a", 0, 0.101, 0], ["C", "2a", 0, 0.1426, 0.3364], ["C", "2a", 0, 0.1591, 0.1841], ["C", "2a", 0, 0.2517, 0.2617], ["C", "2a", 0, 0.4394, 0.1123], ["C", "2a", 0, 0.448, 0.2637], ["C", "2a", 0, 0.459, 0.6872], ["N", "2a", 0, 0.0492, 0.3958], ["N", "2a", 0, 0.2512, 0.1108], ["H", "2a", 0, 0.0078, 0.1807], ["H", "2a", 0, 0.3077, 0.684], ["H", "2a", 0, 0.4772, 0.8233], ["H", "2a", 0, 0.4906, 0.5517], ["Br", "2b", 0.5, 0.1172, 0.5569], ["Br", "2b", 0.5, 0.311, 0.9386]], "relaxed_in": "r²SCAN+rVV10", "starting_structure": "a measured one from the Crystallography Open Database", "slab": {"atoms": 150, "thickness_A": 18.4, "surface_cell": {"a": 7.13, "b": 15.83, "gamma": 90.0}}}, "ground_state": {"method": "r²SCAN+rVV10", "program": "dft", "energy_above_hull_meV_per_atom": 246, "magnetic_order": "ferromagnetic", "kind_of_order_is_decided_in_this_method": false}, "notes_on_the_results": {"notes": ["The remaining notes are on the crystal's structure and ground state.", "The magnetic order is undecided, since the lowest states are too close to rank with confidence."]}, "run_times": {"this_property": ["The learned potential PET-OMat, first guess at the structure, which DFT may not use (30 atoms): 10 s on 4 vCPUs (Intel Xeon).", "The learned potential PET-OMat, screening and relaxations of candidate slabs, 5 runs: from 4.0 min (at most 96 atoms, 1 face) to 11 min (at most 200 atoms, 5 faces) on 16 vCPUs (AMD EPYC), summing to 33 min.", "r²SCAN+rVV10 relaxation in a fixed cell, 4 runs (spin-polarised, cell with vacuum): from 1.8 min (60 atoms, 10 k-points, 8 steps) to 7.7 min (150 atoms, 6 k-points, 12 steps) on 16 vCPUs (Intel Xeon), summing to 17 min.", "r²SCAN+rVV10 single point, 14 runs (spin-polarised): from 18 s (30 atoms, 42 k-points) to 6.4 min (150 atoms, 6 k-points, cell with vacuum) on 16 vCPUs (Intel Xeon), summing to 27 min.", "r²SCAN+rVV10 single point with band energies, 3 runs (spin-polarised): from 17 s (30 atoms, 24 k-points, bands at 1 k-point) to 5.9 min (150 atoms, 6 k-points, bands at 14 k-points, cell with vacuum) on 16 vCPUs (Intel Xeon), summing to 8.9 min.", "HSE06 single point with band energies (30 atoms, 24 k-points, bands at 4 k-points, spin-polarised): 2.1 min on 16 vCPUs (AMD EPYC).", "HSE06 single point, 2 runs (spin-polarised, cell with vacuum): 4.1 min (60 atoms, 4 k-points) and 5.2 min (90 atoms, 2 k-points) on 16 vCPUs (Intel Xeon).", "Together these used 26 vCPU-hours.", "These runs were for 6 cuts of its faces together."]}}